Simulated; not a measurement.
{"formula": "Ca3CuIn3Sn2", "space_group": "P-62m", "property": "optical response and colour of a metal", "method": {"name": "r²SCAN", "program": "dft", "known_error": "In our tests on 21 metals, its reflectance near 633 nm missed the measured one by 4 percentage points in the median, but by 19 to 28 in copper, TiN and AuAl₂, and in an earlier test by 38 in VN."}, "notes": ["The spectrum is that of independent particles, without local fields or spin–orbit coupling. The free electrons' damping isn't calculated, but taken as 0.1 eV. The transitions between bands are smeared by 0.1 eV, and their lifetimes, which would smooth peaks and dips, are left out.", "A reflectance is a flat surface's at normal incidence, and the colour is that of its mirror reflection in daylight. They and ε are means over polarisations. The film is free-standing and has that mean ε, and the sunlight is AM1.5G. The sphere is far smaller than the wavelength, and a value for a range is a mean over photon energy. The dip is the lowest clear local minimum from 390 to 750 nm, and its place is only rough.", "The lowest plasmon is taken as the first energy at which ε₁ rises through zero with an ε₂ under 2, or under 5 if that zero is sharp. The strongest peak of energy loss can lie far higher. Over 8 eV ε₁ often grazes zero, so the plasmon can be many eV wide, and another zero could have counted. Its energy hasn't been tested against measurement."], "structure": {"cell": {"a": 7.631, "c": 4.521}, "sites": [["Ca", "3f", 0.4046, 0, 0], ["Cu", "1a", 0, 0, 0], ["In", "3g", 0.7667, 0, 0.5], ["Sn", "2d", "1/3", "2/3", 0.5]], "relaxed_in": "r²SCAN", "starting_structure": "a guess, made by putting other elements into a known structure and scaling its cell"}, "values": {"unscreened_plasma_energy_of_free_electrons_eV": 3.22, "least_unscreened_plasma_energy_over_polarisations_eV": 3.0, "polarisation_of_plasmon_and_onset": "along c", "lowest_plasmon_eV": 11.95, "interband_onset_eV": null, "reflectance_percent": {"450 nm": 53, "550 nm": 58, "633 nm": 65, "650 nm": 65}, "permittivity_at_633_nm": {"ε1": -8.9, "ε2": 29}, "dip_in_reflectance": {"wavelength_nm": 440, "reflectance_percent": 53}, "interband_ε2": {"0.5 eV": 11, "0.75 eV": 16, "1 eV": 51, "1.25 eV": 47, "1.5 eV": 27, "2 eV": 26, "3 eV": 14, "5 eV": 4.7}, "plasmonic_quality_−ε1/ε2_at_633_nm": 0.31, "colour_CIELAB": {"L*": 82, "a*": 2, "b*": 5, "C*": 5}, "sunlight_absorbed_by_an_opaque_piece_percent": 40, "daylight_through_a_10_nm_film_percent": 19, "width_of_hyperbolic_range_eV": 0.01, "absorption_of_a_small_sphere_in_water_um2_per_um3": {"400 to 700 nm": 14, "700 to 1350 nm": 4.0}, "mean_interband_ε2_from_800_to_2500_nm": 33}, "ground_state": {"method": "r²SCAN", "program": "dft", "energy_above_hull_meV_per_atom": 24, "magnetic_order": "none"}, "notes_on_the_results": {"notes": ["The free electrons' plasma energy is 3.22 eV (3.0 across c and 3.6 along c). The plasmon is given for light polarised along c, where the crystal conducts best. That polarisation's ε₁ first rises through zero at 0.64 eV, but with an ε₂ of 9.1 that is too damped to count as a plasmon. The lowest zero that is sharp, or has little loss, is the plasmon at 11.95 eV.", "Up to 8 eV, the mean ε₂ of the transitions between bands has local peaks of 56 at 1.1 eV and 37 at 1.8 eV. For light polarised along c, the ε₂ of the transitions between bands is already over 1 at 0.3 eV, the lowest energy that is looked at, so no onset is given. A clear window, in which it stays under 1 just above the plasmon, is looked for only where the plasmon lies under 5 eV.", "At 633 nm, depending on the polarisation, it reflects 67% across c and 61% along c, a contrast of 6 points.", "Between 0.5 and 5 eV, a small sphere of it in water absorbs with its most prominent peak at 2.68 eV, where its cross-section for each volume is 20 μm² per μm³ and ε is 0.19 + 6.2i for the polarisation that absorbs most. By 5 eV that cross-section has risen further, to 119. The sphere's plasmon needs ε₁ near −3.5 and a small ε₂.", "From 2.67 eV to 3.39 eV, ε₁ is negative for one polarisation and positive for another, and that is the widest of several such stretches. But to count as hyperbolic it has to be larger in size than ε₂ in both, and no such range is 0.05 eV wide. Within that stretch it comes nearest at 2.82 eV, where ε is −11 + 16i across c and 4.0 + 5.9i along c."]}, "run_times": {"this_property": ["r²SCAN single point with independent-particle optics (9 atoms, 360 k-points, 138 bands, k·p interpolation between the k-points): 94 s on 4 vCPUs (AMD EPYC)."]}}